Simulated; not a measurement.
{"formula": "Ba4GeSb", "space_group": "C2/c", "property": "relaxed structure and formation energy", "method": {"name": "r²SCAN", "program": "dft", "known_error": "On alloys and other crystals with few anions or none in our tests, it missed measured formation enthalpies by 0.05 eV per atom and volumes by 1.5% on average. Its competing phases and elements may have used any of our builds. Put on one zero, their energies agreed within 0.13 meV per atom in nine of ten, but about one magnetic run in fifty ended in another state."}, "notes": ["A learned potential took the relaxation's first steps, and DFT finished it. No distortion of lower symmetry was looked for, except any that an order of spins or orbitals brings, so the crystal may be unstable against one.", "The values with spin–orbit coupling rest on a further run, with no atom moved and the spins started along c. All the others leave it out.", "The hull is built from a list of measured and predicted phases of these elements, in the same method. Most of those were relaxed by a learned potential and then loosely by DFT, which in a few left the potential's cell as it was.", "The states at the Fermi level are averaged over about 0.1 eV.", "A label such as Ba1 counts that element's sites, in the structure's order.", "The formation energy is relative to bcc Ba, diamond Ge and rhombohedral Sb.", "Our list of phases has no other structure of this formula, so none was compared."], "caution": "Some of these results are doubtful; see the notes after them.", "values": {"formation_energy_eV_per_atom": -0.812, "energy_above_hull_meV_per_atom": 71, "cohesive_energy_eV_per_atom": 3.24, "band_gap_eV": 0.0, "states_at_fermi_level_per_eV_per_atom": 0.47, "unenhanced_sommerfeld_coefficient_mJ_per_K2_per_mol_of_atoms": 1.11, "density_g_per_cm3": 4.62, "volume_Å3_per_atom": 44.55, "magnetic_order": "ferromagnetic", "kind_of_order_is_decided_in_this_method": true, "net_moment_μB_per_formula_unit": 0.88, "formation_energy_with_spin_orbit_eV_per_atom": -0.813, "band_gap_with_spin_orbit_eV": 0.0, "states_at_fermi_level_with_spin_orbit_per_eV_per_atom": 0.48, "dimensions_of_bonding": 3, "is_polar": false, "nearest_neighbours_Å": {"Ba–Ge": 3.37, "Ba–Sb": 3.61}, "neighbours": {"Ba1": "2 Ge at 3.41 and 3.45 Å, 2 Sb at 3.61 and 3.65 Å and 3 Ba (1 at 3.82, 1 at 4.00 and 1 at 4.25 Å)", "Ba2": "2 Ge at 3.37 and 3.41 Å, 2 Sb at 3.61 and 3.68 Å and 6 Ba at 3.82 to 4.36 Å", "Ge": "8 Ba (2 at 3.37, 4 at 3.41 and 2 at 3.45 Å) [square antiprism]", "Sb": "8 Ba (4 at 3.61, 2 at 3.65 and 2 at 3.68 Å)"}, "shortest_distances_of_other_pairs_Å": {"Ge–Ge": 3.99}, "lowest_mixture_of_other_formulas": [{"formula": "Ba5GeSb2", "space_group": "Pnma", "share_of_atoms": 0.667, "formation_energy_eV_per_atom": -1.084, "structure_is_by_analogy": true}, {"formula": "Ba2Ge", "space_group": "Pnma", "share_of_atoms": 0.25, "formation_energy_eV_per_atom": -0.64, "structure_is_from": "the Materials Project"}, {"formula": "Ba", "share_of_atoms": 0.083}], "energy_above_that_mixture_meV_per_atom": 71}, "structure": {"cell": {"a": 10.724, "b": 15.068, "c": 7.97, "beta": 123.88}, "sites": [["Ba", "8f", 0.1151, 0.1725, 0.0844], ["Ba", "8f", 0.2087, 0.4412, 0.2784], ["Ge", "4e", 0, 0.9993, 0.25], ["Sb", "4e", 0, 0.6355, 0.25]], "relaxed_in": "r²SCAN", "before_relaxation": {"source": "a calculated one from the Alexandria database", "space_group": "C2/c", "cell": {"a": 10.78, "b": 15.215, "c": 7.898, "beta": 123.42}, "sites": [["Ba", "8f", 0.1167, 0.1734, 0.0851], ["Ba", "8f", 0.2067, 0.4404, 0.2795], ["Ge", "4e", 0, 0.999, 0.25], ["Sb", "4e", 0, 0.6354, 0.25]]}}, "notes_on_the_results": {"notes": ["DFT often gives a metal weak moments that the real one lacks, so this one's may not be real."]}, "run_times": {"relaxation_and_ground_state": ["The learned potential PET-MAD, first guess at the structure, which DFT may not use (12 atoms): 16 s on 4 vCPUs (AMD EPYC).", "r²SCAN single point, 2 runs (12 atoms): 19 s (60 k-points, light settings) and 36 s (3×3×3 k-mesh, spin-polarised) on 4 vCPUs (Intel Xeon).", "r²SCAN single point, 8 runs (12 atoms, 60 k-points, spin-polarised, light settings): 7 to 46 s each on 16 vCPUs, summing to 3.0 min.", "r²SCAN relaxation, 4 runs (12 atoms): from 17 s (80 k-points, 6 steps) to 43 s (192 k-points, spin-polarised, 4 steps) on 16 vCPUs, summing to 2.2 min.", "r²SCAN single point with band energies (12 atoms, 192 k-points, bands at 129 k-points, spin-polarised): 67 s on 16 vCPUs (AMD EPYC).", "r²SCAN single point with density of states (12 atoms, 45 k-points, 360-point k-mesh for the density of states, spin-polarised): 14 s on 16 vCPUs (AMD EPYC).", "r²SCAN+SOC single point with density of states (12 atoms, 45 k-points, 360-point k-mesh for the density of states): 2.9 min on 16 vCPUs (Intel Xeon).", "Together these used 2.6 vCPU-hours."]}}